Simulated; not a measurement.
{"formula": "Sb2Te2S", "space_group": "R-3m", "property": "point defect", "of": {"defect": "F on S's site"}, "method": {"name": "DD-RSH-CAM supercell at one k-point, with the atoms held where r²SCAN+rVV10 left them after a search in PBEsol, and corrected for its size", "program": "VASP 6.6.1, with our DFT code for the band gap and the permittivities, and pydefect 0.10.1 for the correction", "known_error": "Seventeen donors' levels were 0.19 eV from measured ones on average, but the six deeper than 0.1 eV were 0.4 off and the worst 1.7."}, "notes": ["Those differ slightly, which adds to the error of any difference between the runs, and can by itself fail a check.", "Charges from +1 to −1 were calculated, in a supercell of 50 atoms whose images lie 11.0 Å apart. There, at one mean-value k-point, away from Γ, VASP relaxed nine defect structures with PBEsol, and then, with r²SCAN+rVV10, the best at each charge that the defect held. A relaxation stops, often at its first step in the second functional, once it is predicted to gain under 4 meV more in the first or 8 meV in the second, and that gain is counted. One that runs out of steps may have up to 50 meV left. The size correction (after Kumagai and Oba) uses a static permittivity of 17 to 156 by axis, from our DFT code's perturbation theory with r²SCAN. That functional gives this crystal a direct gap of only 0.30 eV, so the permittivity is a rough one, from a coarse k-mesh that avoids the points of high symmetry.", "Only the nearest neighbours are listed, so longer bonds may be left out.", "A shallow level's depth isn't the hybrid's own, since the model takes its mass and permittivity from the study in r²SCAN.", "The remaining notes are on the crystal's structure and ground state.", "Without spin–orbit coupling, a narrow gap in r²SCAN+rVV10 of a compound of Sb, Te, Hg or Tl can be too wide as well as too narrow.", "With spin–orbit coupling a gap in r²SCAN+rVV10 is usually too narrow, so it needn't be nearer the real one than the gap without."], "structure": {"cell": {"a": 4.156, "c": 30.055}, "sites": [["Sb", "6c", 0, 0, 0.3887], ["Te", "6c", 0, 0, 0.2199], ["S", "3a", 0, 0, 0]], "relaxed_in": "r²SCAN+rVV10", "starting_structure": "a calculated one from the Alexandria database"}, "values": {"host_band_gap_eV": 0.31, "stable_charges": [1, 0], "transition_levels": [{"charges": "+1/0", "above_valence_band_eV": 0.31, "below_conduction_band_eV": 0.0, "kind": "shallow donor"}]}, "ground_state": {"method": "r²SCAN+rVV10", "program": "our DFT code", "energy_above_hull_meV_per_atom": 2, "magnetic_order": "none"}, "notes_on_the_results": {"notes": ["VASP then ran DD-RSH-CAM on three of the defect's structures and on the perfect cell, with the atoms held. Those are the states that were stable in r²SCAN or might become so, and the hybrid hasn't tested any other charge. The valence-band top is the perfect cell's highest level, moved by r²SCAN's step from its k-point to the true top, and the gap of 0.3 eV is DD-RSH-CAM's by our DFT code. Spin–orbit coupling is left out, and may narrow that gap by up to a few tenths of an eV. DD-RSH-CAM's share of exact exchange falls from 100% at short range to 4% at long range, which is the inverse of the crystal's electronic permittivity, and is half way between at 0.4 Å.", "As the Fermi level rises through the gap, the defect's charge goes from +1 to 0. (+1/0) is shallow: no deeper state of its electron was found, and a hydrogen-like model with a calculated band mass of 0.14 free-electron masses binds it by under 0.01 eV. No negative state was found to be stable in the gap (though the crossing (+1/−1) lies only 0.15 eV inside the conduction band).", "Counting from the valence-band top, the study from r²SCAN+rVV10's energies, in HSE06's gap of 0.5 eV, has (+1/0) shallow, under 0.01 eV from the conduction-band bottom by a hydrogen-like model.", "At a charge of +1, it has 6 Sb at 2.74 to 2.98 Å, where S had 6 Sb at 2.92 Å.", "In DD-RSH-CAM some of the charge is in a band at a charge of 0, so that state is left out.", "At a charge of −1 the extra electrons spread widely from each of the search's usual starting structures that settled in PBEsol, whose conduction band lies too low. So four distorted starting structures were relaxed again at a k-point where that band lies 0.49 eV higher. The lowest structure that kept those electrons localised was relaxed in r²SCAN+rVV10 at the usual k-point, and kept them there too.", "These further numbers aren't settled. A state at a charge of 0 isn't counted, since some of the charge is in a band. If it is counted, then by DD-RSH-CAM's own states, at +1, 0 and −1, (+1/0) lies 0.25 eV inside the conduction band. The energy of so spread an electron depends on the cell. At its one k-point, the perfect crystal's lowest empty level lies 0.43 eV above the conduction-band bottom, and the electron gains up to 0.07 eV by exchange with itself."]}, "run_times": {"this_property": ["Our DFT code, r²SCAN DFPT permittivity and Born charges with their ground state (5 atoms, 338 k-points, further k-points of its own for the field's response): 46 s on 16 vCPUs (AMD EPYC).", "Our DFT code, RPA@r²SCAN dielectric matrix at one q-point with its ground state (5 atoms, 4 k-points, 1,345 empty bands, 150 eV screening cutoff): 11 s on 16 vCPUs (AMD EPYC).", "Our DFT code, DD-RSH-CAM single point (5 atoms, 100 k-points): 28 s on 16 vCPUs (AMD EPYC).", "Our DFT code, DD-RSH-CAM's screened stand-in single point with band energies, 4 runs (5 atoms, 100 k-points): from 42 s (bands at 3 k-points) to 53 s (bands at 4 k-points) on 16 vCPUs (AMD EPYC), summing to 3.2 min.", "Our DFT code, r²SCAN single point, 2 runs (5 atoms): 6 s (100 k-points) and 8 s (338 k-points) on 4 vCPUs (AMD EPYC).", "Our DFT code, r²SCAN single point with band energies, 4 runs (5 atoms): from 4 s (121 k-points, bands at 4 k-points) to 7 s (169 k-points, bands at 88 k-points) on 4 vCPUs (AMD EPYC), summing to 23 s.", "Our DFT code, HSE06 single point with band energies (5 atoms, 100 k-points, bands at 4 k-points): 38 s on 16 vCPUs (AMD EPYC).", "Our DFT code, r²SCAN DFPT permittivity and Born charges with their ground state (5 atoms, 64 k-points): 3.6 min on 4 vCPUs (AMD EPYC).", "Our DFT code, r²SCAN DFPT Γ-point phonons with their ground state (5 atoms, 64 k-points): 7.0 min on 4 vCPUs (AMD EPYC).", "pydefect, finite-size charge corrections, 11 runs: 2 to 3 s each on 4 vCPUs (AMD EPYC), summing to 29 s.", "Its runs, timed or not, include those on the perfect crystal, and the semilocal search for the defect's structures."]}}